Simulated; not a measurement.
{"formula": "Cs4Au6S5", "space_group": "P31m", "property": "Raman spectrum", "method": {"name": "harmonic modes at Γ, from force constants by displacements in r²SCAN+rVV10, and Born charges and Raman tensors by perturbation theory in r²SCAN, with Placzek's formula for a powder's areas at 532 nm and 300 K, off resonance", "program": "The DFT code, with our own scripts for the modes, their symmetries and their areas", "known_error": "In our tests on 40 insulators, half of 110 measured Raman lines were met within 1.4%, and nine in ten within 7%; the line of largest area was the one that is measured strongest in 8 of 10 crystals (whose spectra we took from memory), and no efficiency was set against a measured one."}, "notes": ["Strongest means of largest area. Widths aren't calculated, and a narrow line may stand taller.", "Only a few kinds of bond are examined in naming a mode's motion, so it may also stretch others.", "Polar modes are given at their transverse frequencies, with only the Raman area that is scattered within about 15 cm⁻¹ of those. Their longitudinal and oblique waves scatter at other frequencies, and are left out of the lines, the total and the shares.", "Stability away from Γ wasn't calculated.", "The values leave out spin–orbit coupling.", "The remaining notes are on the crystal's structure and ground state.", "The gap in r²SCAN+rVV10 is typically 20 to 30% too narrow, by our tests.", "With spin–orbit coupling a gap in r²SCAN+rVV10 is usually too narrow, so it needn't be nearer the real one than the gap without."], "caution": "Some of these results are doubtful; see the notes after them.", "values": {"lines_allowed_by_symmetry": 22, "strongest_line_cm-1": 133, "strongest_line_percent_of_area": 15, "strongest_line_efficiency_1e-9_per_cm_per_sr": 120, "total_efficiency_1e-9_per_cm_per_sr": 790, "lines": [{"frequency_cm-1": 29, "symmetry": "E", "area_percent_of_strongest": null, "kinetic_energy_and_motion": "Cs 48%, Au 41%"}, {"frequency_cm-1": 32, "symmetry": "A1", "area_percent_of_strongest": null, "kinetic_energy_and_motion": "Cs 59%, Au 32%"}, {"frequency_cm-1": 34, "symmetry": "E", "area_percent_of_strongest": null, "kinetic_energy_and_motion": "Au 68%, Cs 18%"}, {"frequency_cm-1": 50, "symmetry": "A1", "area_percent_of_strongest": null, "kinetic_energy_and_motion": "Cs 95%"}, {"frequency_cm-1": 53, "symmetry": "E", "area_percent_of_strongest": 23, "kinetic_energy_and_motion": "Au 57%, Cs 41%"}, {"frequency_cm-1": 55, "symmetry": "E", "area_percent_of_strongest": 13, "kinetic_energy_and_motion": "Cs 75%, Au 23%"}, {"frequency_cm-1": 59, "symmetry": "E", "area_percent_of_strongest": 81, "kinetic_energy_and_motion": "Au 53%, Cs 46%"}, {"frequency_cm-1": 61, "symmetry": "E", "area_percent_of_strongest": 33, "kinetic_energy_and_motion": "Au 69%, Cs 24%"}, {"frequency_cm-1": 62, "symmetry": "A1", "area_percent_of_strongest": 8, "kinetic_energy_and_motion": "Au 59%, Cs 37%"}, {"frequency_cm-1": 68, "symmetry": "A1", "area_percent_of_strongest": 8, "kinetic_energy_and_motion": "Cs 73%, Au 25%"}, {"frequency_cm-1": 69, "symmetry": "E", "area_percent_of_strongest": 54, "kinetic_energy_and_motion": "Au 63%, Cs 37%"}, {"frequency_cm-1": 74, "symmetry": "E", "area_percent_of_strongest": 2, "kinetic_energy_and_motion": "Cs 77%, Au 22%"}, {"frequency_cm-1": 85, "symmetry": "E", "area_percent_of_strongest": 16, "kinetic_energy_and_motion": "Au 89%"}, {"frequency_cm-1": 88, "symmetry": "A1", "area_percent_of_strongest": 49, "kinetic_energy_and_motion": "Au 80%, S 17%"}, {"frequency_cm-1": 127, "symmetry": "E", "area_percent_of_strongest": 34, "kinetic_energy_and_motion": "S 86%"}, {"frequency_cm-1": 133, "symmetry": "A1", "area_percent_of_strongest": 100, "kinetic_energy_and_motion": "S 80%, Au 15%"}, {"frequency_cm-1": 306, "symmetry": "E", "area_percent_of_strongest": 48, "kinetic_energy_and_motion": "S 89%; stretches Au–S"}, {"frequency_cm-1": 306, "symmetry": "A1", "area_percent_of_strongest": 36, "kinetic_energy_and_motion": "S 89%; stretches Au–S"}, {"frequency_cm-1": 338, "symmetry": "E", "area_percent_of_strongest": 17, "kinetic_energy_and_motion": "S 87%; stretches Au–S"}, {"frequency_cm-1": 341, "symmetry": "E", "area_percent_of_strongest": 6, "kinetic_energy_and_motion": "S 86%; stretches Au–S"}, {"frequency_cm-1": 352, "symmetry": "E", "area_percent_of_strongest": 50, "kinetic_energy_and_motion": "S 97%; stretches Au–S"}, {"frequency_cm-1": 353, "symmetry": "A1", "area_percent_of_strongest": 71, "kinetic_energy_and_motion": "S 89%; stretches Au–S"}], "optical_modes_by_where_symmetry_allows_them": {"Raman and infrared": "8A1 + 14E", "neither Raman nor infrared": "6A2"}, "mean_electronic_permittivity": 4.4}, "structure": {"cell": {"a": 10.245, "c": 5.195}, "sites": [["Cs", "1a", 0, 0, 0], ["Cs", "3c", 0.3987, 0, 0.2852], ["Au", "6d", 0.1703, 0.7166, 0.7622], ["S", "2b", "1/3", "2/3", 0.9953], ["S", "3c", 0.7509, 0, 0.5215]], "relaxed_in": "r²SCAN+rVV10", "starting_structure": "a measured one from the Crystallography Open Database"}, "ground_state": {"method": "r²SCAN+rVV10", "program": "dft", "energy_above_hull_meV_per_atom": 0, "magnetic_order": "none"}, "notes_on_the_results": {"notes": ["Its lines under 50 cm⁻¹ aren't counted among the strongest, in the shares or in the efficiencies. They lie close to the laser's own line, and their areas go nearly as the inverse square of an unsure frequency. As calculated, and in percent of the strongest line above 50 cm⁻¹, those areas are 70 at 29, 63 at 32, 71 at 34 and 40 at 50 cm⁻¹.", "The line at 59 cm⁻¹ is 81% as strong as the strongest, so a small error could make them change places.", "In the vibration at 133 cm⁻¹, with the largest move of an atom taken as 0.1 Å, the first-order changes of length include −0.08 to +0.11 Å for Cs–S (3.48 to 3.81 Å long, and changing most at 3.56).", "For the three strongest lines above 50 cm⁻¹, the sites with at least 15% of the kinetic energy are: S2 (80%) and Au (15%) in the A1 line at 133 cm⁻¹; Au (53%) and Cs2 (46%) in the E line at 59 cm⁻¹; S2 (89%) in the A1 line at 353 cm⁻¹. An element's sites are numbered in the structure's order.", "With a least direct gap of only 2.52 eV in r²SCAN+rVV10, the Raman strengths are rough, and in our test a gap of 1.2 eV gave ZnO the wrong strongest line. They grow fast as a gap narrows, so any error in the gap shows in them, and a laser of 2.33 eV that is near the real gap, or above it, gives other strengths, by resonance."]}, "run_times": {"this_property": ["r²SCAN+rVV10 finite-difference Γ-point phonons with their ground state (15 atoms, 54 k-points): 96 s on 16 vCPUs (AMD EPYC).", "r²SCAN DFPT permittivity and Born charges with their ground state (15 atoms, 54 k-points, further k-points of its own for the field's response): 42 s on 16 vCPUs (AMD EPYC).", "r²SCAN DFPT Raman tensors and χ⁽²⁾ with their ground state (15 atoms, 45 k-points, further k-points of its own for the field's response): 5.1 min on 16 vCPUs (Intel Xeon).", "Together these used 2.0 vCPU-hours."]}}